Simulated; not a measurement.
{"title": "F₂ breaking the Si–O back bond of (*O)₂(*SiH)SiH, on Si(100)-(2×1), with one H on each dimer atom", "sort": "cleavage of a back bond", "process": "chemical etching, by neutral molecules or atoms in a vacuum, with no ions, light or solvent", "equation": "(*O)₂(*SiH)SiH + F₂(g) → (*O)(*SiH)SiHF + *OF", "notation": "A star marks an atom that is bound to the rest of the solid, a dot a dangling bond, and (g) one molecule or atom in the gas.", "surface": "Si(100)-(2×1), with one H on each dimer atom. An O atom was put into each of two of the reacting atom's bonds to the solid.", "molecules": ["F₂, fluorine"], "series": [{"series": "A molecule breaks one of a surface atom's bonds (the proton's relay: none; the surface: Si(100)-(2×1), with one H on each dimer atom; the site: 1; the bond: to *O (a back bond); the atom's end groups: H; the atom's bonds to the solid: 3; the O atoms in its back bonds: 2)", "what_changes": "the etchant", "here": "F₂"}, {"series": "A molecule breaks one of a surface atom's bonds (the etchant: F₂; the proton's relay: none; the surface: Si(100)-(2×1), with one H on each dimer atom; the site: 1; the atom's end groups: H; the atom's bonds to the solid: 3; the O atoms in its back bonds: 2; the kind of bond: one to the solid)", "what_changes": "the bond", "here": "to *O (a back bond)"}, {"series": "A molecule breaks one of a surface atom's bonds (the etchant: F₂; the proton's relay: none; the surface: Si(100)-(2×1), with one H on each dimer atom; the site: 1; the bond: to *O (a back bond); the atom's end groups: H; the atom's bonds to the solid: 3)", "what_changes": "the O atoms in its back bonds", "here": "2"}], "method": {"slab": "The slab was cut from the bulk crystal, with 7 atomic layers and an H-capped back. The lowest 2 layers and their H are held. For this record DFT relaxed all but the 32 held atoms of the slab's 82 (Si₅₆H₂₄O₂), in a periodic cell of 10.87 by 10.87 Å at 90° (1.18 nm²) that is 25 Å high. The cell's sides and the held atoms' places were set beforehand, with our DFT code, another plane-wave PAW code.", "dft": "Plane-wave PAW DFT in VASP 6.6.1, with a cutoff of 500 eV, a 2×2 mesh of k-points shifted from Γ by 0.5 and 0.5 of a step, Gaussian smearing of 0.01 eV and a dipole correction. Each gas is one molecule in a box, at the same cutoff. The PAW datasets are VASP's F_GW_new, H_GW, O_GW_new and Si, whose projectors are applied in real space on slabs. Structures were converged on r²SCAN+rVV10's own forces, to 0.03 eV/Å unless a doubt says otherwise, by our optimiser, in which a learned potential only chooses the next point. Each energy is then a single point from a fresh start, with its total moment held at a whole number. Where a closed shell on a slab had orbitals that polarise easily, or a narrow gap, a start with opposed moments was tried too, and a triplet if that won, if the gap was narrow or, in r²SCAN+rVV10, if one atom had filled and empty levels close together. A molecule with a small gap was tried at other total moments. Other methods began from r²SCAN+rVV10's moments, and on a slab kept an open shell's total. The lowest state is given, and that search can miss a lower one. The values in HSE06-D3(BJ), rev-vdW-DF2 and RPBE are such single points on r²SCAN+rVV10's structures, and not those methods' own minima or saddles. RPBE has no dispersion term, so can put a state that dispersion binds, as it does a large adsorbed molecule, far too high. Short launches in RPBE start each run, seed its spins, and print the charges of r²SCAN+rVV10's orbitals, which they then hold still. Their energies and forces, of which VASP can warn, aren't used. HSE06's exact exchange is on VASP's coarser grid (PRECFOCK = Fast), which by an estimate puts about 1% of such cases off by 0.02 to 0.05 eV, or over 10% of a small value.", "search": "Paths were searched with the potential PET-MAD (PET-MAD-S 1.6, learned from r²SCAN without spin), with D3(BJ) added. From 2 choices of reacting atoms it relaxed 80 poses with the bonds half made, tried to climb from 16 of them to saddles, and drove the bonds from 26 other starts, and found 0 paths. A path, or another reaction altogether, may exist. Beside those counts, a second search from 40 new starts, with another learned potential, offered DFT no further path. Paths that begin after some other reaction were refused. That was so for 9 of the first search's tries, so another reaction may come first. Products with no other broken bond were also sought from every side of the bond. A further try sought open lines along which to lead the etchant to the bond, but none looked promising in PET-MAD, so DFT followed none.", "zero_point_terms": "They are harmonic, from the vibrations of 9 atoms at and around the reacting bonds, with all the others held. DFT's are from central differences of 0.03 Å, which soften the turning of an X–H, so that a free H₂'s or HF's reads up to about 200i cm⁻¹. "}, "known_errors": ["Where 17 saddles from the same search were set against experiments, mostly for small molecules on silicon and metals, r²SCAN+rVV10's energy from the gas was off by 0.38 eV on average (70% of their mean size), and too low in 16. Against seven measured activation energies of eliminations from silanes, halodisilanes and germanes in the gas, r²SCAN+rVV10 with zero-point terms was off by 0.18 eV on average (8%), and missed our mark on the changes between like reactions (0.28 eV off, or about 100% of their mean size). On those molecules ωB97M-V (7%) and CCSD(T) (5%) met our marks. The highest step of one atom's removal didn't predict the measured activation energies of eight whole etches of Si and SiO₂, and missed our mark. Three of those, all by halogens or their atoms, had a stage for which no path to a stable product was found, and the other five were off by 0.8 eV on average (about 80%). These checks, and any counts of repeated searches, are from calculations in our DFT code, another code. The quickest 26 of 28 steps that were searched afresh in both codes had the same sort of outcome, though in one a search found only a part of the path. Their r²SCAN+rVV10 barriers and other energies differed by a mean 0.018 eV (under 2%), and by at most 0.05 eV but for two reaction energies (0.13 and 0.28 eV), whose searches probably found different products. The other 2 weren't compared.", "In a random 44 steps with a whole barrier, a harder search from another seed moved that by a mean 0.04 eV (3%), and lowered no highest saddle by over 0.05 eV, but in two it found only a barrier 0.3 or 0.5 eV (5 or 48%) higher. Of eight with a partial or stray path, it lowered one by 1.05 eV (75% of those barriers' mean). Of 11 with no barrier, it gave a saddle in one. ", "Energies are electronic ones, extrapolated to no smearing, with no zero-point, thermal or entropy terms and no spin–orbit coupling. They hold for this slab and coverage, and the slab's size wasn't varied for this case."], "doubts": ["In this step both of the molecule's halves form new bonds. A step in which one atom is taken and the rest escapes as a radical wasn't searched, and may be easier.", "This is the flat monohydride, whereas a wafer that was last cleaned in HF is rougher and richer in H."], "reacting_bonds": {"mechanism_searched": "The reacting Si atom gains F, and the O atom from which it parts gains F.", "where_the_product's_search_began": "directly", "bonds_to_form": ["Si49–F83", "O82–F84"], "bonds_to_break": ["F83–F84", "Si49–O82"]}, "outcome": "No path for this step was found, so the barrier is unknown. The search ended thus: “The search with the potential found no path.” The product is the lowest that a separate search with the potential found, relaxed by DFT.", "values": [{"quantity": "barrier", "definition": "No path was found.", "eV": null}, {"quantity": "reaction energy", "definition": "The energy of the surface after the step less that of the reactants apart. It's negative where the step releases energy.", "eV": {"r²SCAN+rVV10": -1.81, "HSE06-D3(BJ)": -1.47, "rev-vdW-DF2": -1.83, "RPBE": -1.32}, "agreement": "The slab's 3 methods with dispersion agree on the sign, and span 0.36 eV, or 20% of r²SCAN+rVV10's value. RPBE, without dispersion, has the same sign as r²SCAN+rVV10.", "zero_point_term_to_add_eV": {"r²SCAN+rVV10": 0.01}}], "states": {"about": "All of these are r²SCAN+rVV10's, unless a key names another method. An atom's number is its place in the cell, and a bonded neighbour is any atom within about 1.3 times the sum of the covalent radii, which at a saddle can be a mere contact. Energies count from the surface before the step, with any arriving gas far away. Stiff vibrations are the harmonic ones above 1300 cm⁻¹, of the atoms around the reacting bonds alone. A slab's gap and edges are those of the whole thin slab at its k-points, surface states and underside included, so they aren't the material's own. Those points omit Γ, so they can overstate even the slab's gap, and serve only to compare states. Where a molecule has no bound empty level, its LUMO is a state of its box. The dipole is the whole cell's, and is positive where its positive end is on top. Bader's charges are left out where their basins were doubtful, and on a slab with covalent bonds between like atoms, where their signs can mislead. Hirshfeld's are on another scale, and are usually several times smaller. ", "in_order": [{"state": "the surface before the step", "is": "a minimum", "lengths_Å": {"Si49–O82": 1.62}, "stiff_vibrations_per_cm": [2148, 2225], "bonded_neighbours_Å": {"Si49": "H73 1.48, O81 1.62, O82 1.62, Si52 2.40", "O82": "Si49 1.62, Si41 1.65"}, "hirshfeld_charges_e": {"Si49": 0.38, "O82": -0.3}, "gap_eV": {"r²SCAN+rVV10": 1.78, "HSE06-D3(BJ)": 2.23}, "band_edges_from_the_vacuum_eV": {"r²SCAN+rVV10": {"highest_filled": -5.26, "lowest_empty": -3.48}, "HSE06-D3(BJ)": {"highest_filled": -5.53, "lowest_empty": -3.29}}, "dipole_e_Å": 0.0, "angles_deg": {"Si49–O82–Si41": 139}}, {"state": "the arriving gas", "is": "a molecule of F₂", "lengths_Å": {"F83–F84": 1.4}, "bonded_neighbours_Å": {"F83": "F84 1.40", "F84": "F83 1.40"}, "hirshfeld_charges_e": {"F83": 0.0, "F84": 0.0}, "homo_lumo_gap_eV": {"r²SCAN+rVV10": 4.66, "HSE06-D3(BJ)": 7.13}}, {"state": "the surface after the step", "is": "a minimum", "energy_eV": -1.81, "lengths_Å": {"Si49–F83": 1.59, "O82–F84": 1.5, "F83–F84": 3.44, "Si49–O82": 3.04}, "stiff_vibrations_per_cm": [2157, 2202], "bonded_neighbours_Å": {"Si49": "H73 1.48, F83 1.59, O81 1.65, Si52 2.33", "O82": "F84 1.50, Si41 1.75", "F83": "Si49 1.59", "F84": "O82 1.50"}, "hirshfeld_charges_e": {"Si49": 0.39, "O82": -0.1, "F83": -0.19, "F84": -0.05}, "gap_eV": {"r²SCAN+rVV10": 1.56, "HSE06-D3(BJ)": 2.23}, "band_edges_from_the_vacuum_eV": {"r²SCAN+rVV10": {"highest_filled": -5.55, "lowest_empty": -3.99}, "HSE06-D3(BJ)": {"highest_filled": -5.8, "lowest_empty": -3.57}}, "dipole_e_Å": -0.14}]}, "structures": {"about": "Positions in Å of the reacting groups and the atoms that hold them, with the vacuum along +z. The minima and saddles are r²SCAN+rVV10's. The slab is periodic in its plane, so two bonded atoms may be printed a cell apart.", "the surface before the step": "Si41 4.31 6.91 13.76; Si49 3.45 4.70 15.72; Si52 5.07 3.08 15.04; H73 3.37 4.78 17.19; O81 1.96 4.42 15.13; O82 3.73 6.19 15.13", "the surface after the step": "Si41 4.14 7.01 13.77; Si49 3.57 3.93 16.04; Si52 5.32 2.76 15.05; H73 2.73 3.10 16.93; O81 2.63 4.49 14.81; O82 2.97 6.74 15.04; F83 4.10 5.15 16.92; F84 2.98 8.12 15.61"}, "run_times": ["relaxations with the learned potential PET-MAD and D3(BJ) (82 atoms): 81 s on 8 vCPUs (AMD EPYC).", "r²SCAN+rVV10 relaxation in VASP, with the learned potential PET-MAD choosing the steps (82 atoms): 708 s on 16 vCPUs (AMD EPYC).", "r²SCAN+rVV10 single point in VASP, after a rough start in RPBE, 5 runs (82 to 84 atoms): 239 to 6,675 s each on 32 vCPUs (AMD EPYC).", "search for the lowest product with the learned potential PET-MAD and D3(BJ), 2 runs (84 atoms): 303 to 360 s each on 16 vCPUs (AMD EPYC).", "search for the step's paths with the learned potential PET-MAD and D3(BJ), 2 runs (84 atoms): 1,024 to 5,131 s each on 16 vCPUs (AMD EPYC, Intel Xeon).", "starts for a second search with the learned potential PET-MAD and D3(BJ), 2 runs (84 atoms): 301 to 397 s each on 8 vCPUs (AMD EPYC).", "searches for saddles and their ends with a learned potential, and not DFT, 2 runs (84 atoms): 222 to 257 s each on one shared H100.", "r²SCAN+rVV10 relaxation in VASP, with the learned potential PET-MAD choosing the steps, 2 runs (82 to 84 atoms): 222 to 333 s each on 32 vCPUs (AMD EPYC, Intel Xeon).", "r²SCAN+rVV10 relaxation of a molecule in VASP, with the learned potential PET-MAD choosing the steps (2 atoms): 123 s on 8 vCPUs (AMD EPYC).", "r²SCAN+rVV10 single point of a molecule in VASP, after a rough start in RPBE (2 atoms): 95 s on 8 vCPUs (AMD EPYC).", "rev-vdW-DF2 single point of a molecule in VASP, after a rough start in RPBE (2 atoms): 82 s on 8 vCPUs (AMD EPYC).", "RPBE single point of a molecule in VASP, after a rough start in RPBE (2 atoms): 48 s on 8 vCPUs (AMD EPYC).", "HSE06-D3(BJ) single point of a molecule in VASP, after a rough start in RPBE (2 atoms): 30 s on 8 vCPUs (AMD EPYC).", "rev-vdW-DF2 single point in VASP, after a rough start in RPBE, 3 runs (82 to 84 atoms): 195 to 347 s each on 16 vCPUs (AMD EPYC, Intel Xeon).", "RPBE single point in VASP, after a rough start in RPBE, 3 runs (82 to 84 atoms): 150 to 206 s each on 16 vCPUs (AMD EPYC, Intel Xeon).", "HSE06-D3(BJ) single point in VASP, after a rough start in RPBE, 3 runs (82 to 84 atoms): 839 to 870 s each on 32 vCPUs (AMD EPYC, Intel Xeon).", "r²SCAN+rVV10 force constants by finite differences in VASP, 4 runs (82 to 84 atoms): 2,267 to 3,537 s each on 32 vCPUs (AMD EPYC, Intel Xeon).", "r²SCAN+rVV10 force constants by finite differences in VASP (2 atoms): 323 s on 8 vCPUs (AMD EPYC).", "r²SCAN+rVV10 search for saddles and their ends in VASP, with the learned potential PET-MAD choosing the steps (84 atoms): 7,644 s on 32 vCPUs (Intel Xeon).", "search for open lines to the bond with the learned potential PET-MAD and D3(BJ) (84 atoms): 569 s on 16 vCPUs (AMD EPYC).", "search for an intact product with the learned potential PET-MAD and D3(BJ) (84 atoms): 450 s on 16 vCPUs (AMD EPYC)."]}